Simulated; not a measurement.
{"formula": "MgCdZn2Te4", "space_group": "I-42m", "property": "Seebeck coefficient against doping and temperature", "of": {"carriers": "holes"}, "method": {"name": "Boltzmann equation at a constant relaxation time, on HSE06's bands with spin–orbit coupling, as our own script fitted them to its levels and r²SCAN's", "program": "The DFT code and BoltzTraP2 26.3.1"}, "notes": ["BoltzTraP2 interpolated the bands from 126 k-points that symmetry leaves distinct, and misses further points near the edges by about 1 meV.", "Each mass is that of one parabolic band with as many holes and the same conductivity or Seebeck coefficient.", "The values without an axis are for grains of all orientations side by side.", "While one sign of carrier conducts, the coefficient depends on how the relaxation time changes with energy, and not on its length. The second set of values has scattering in proportion to the density of states, which in doped crystals missed measurements by more, nearly always falling short, and sometimes had the wrong sign.", "The highest power factor is sought among the dopings of 10¹⁷ to 10²¹ per cm³ that give the coefficient the carriers' own sign, and leave the Fermi level within 0.5 eV of the gap.", "Doping only moves the Fermi level in the static crystal's bands, which is crude at 10²¹ per cm³. Phonon drag and polarons are left out, and whether the crystal can be so doped or so heated isn't calculated.", "The remaining notes are on the crystal's structure and ground state.", "The gap in r²SCAN+rVV10 is typically 20 to 30% too narrow, by our tests.", "With spin–orbit coupling a gap in r²SCAN+rVV10 is usually too narrow, so it needn't be nearer the real one than the gap without."], "caution": "Some of these results are doubtful; see the notes after them.", "structure": {"cell": {"a": 6.249, "c": 12.684}, "sites": [["Mg", "2a", 0, 0, 0], ["Cd", "2b", 0, 0, 0.5], ["Zn", "4d", 0, 0.5, 0.25], ["Te", "8i", 0.2469, 0.2469, 0.134]], "relaxed_in": "r²SCAN+rVV10", "starting_structure": "a calculated one from the Alexandria database"}, "values": {"net_doping_per_cm3": [1e+18, 1e+19, 1e+20, 1e+21], "seebeck_coefficient_microvolt_per_K": {"300 K": [464, 277, 118, 34], "600 K": [575, 379, 194, 67], "900 K": [636, 438, 248, 97]}, "seebeck_coefficient_with_scattering_by_density_of_states_microvolt_per_K": {"300 K": [352, 179, 74, 13], "600 K": [490, 297, 134, 29], "900 K": [559, 362, 180, 45]}, "seebeck_coefficient_by_axis_microvolt_per_K": {"a": {"300 K": [458, 272, 118, 33], "600 K": [574, 378, 194, 67], "900 K": [636, 438, 247, 97]}, "c": {"300 K": [478, 286, 118, 35], "600 K": [578, 381, 195, 68], "900 K": [637, 440, 248, 97]}}, "conductivity_over_relaxation_time_1e18_per_ohm_m_s": {"300 K": [0.047, 0.46, 4.5, 37], "600 K": [0.044, 0.44, 4.3, 37], "900 K": [0.042, 0.41, 4.1, 36]}, "conductivity_over_relaxation_time_by_axis_1e18_per_ohm_m_s": {"a": {"300 K": [0.049, 0.47, 4.5, 37], "600 K": [0.044, 0.44, 4.3, 37], "900 K": [0.042, 0.42, 4.1, 36]}, "c": {"300 K": [0.044, 0.44, 4.5, 37], "600 K": [0.043, 0.43, 4.3, 37], "900 K": [0.041, 0.41, 4.1, 36]}}, "fermi_level_below_the_valence_band_top_eV": {"300 K": [-0.06, 0.0, 0.1, 0.35], "600 K": [-0.2, -0.08, 0.07, 0.34], "900 K": [-0.36, -0.18, 0.02, 0.33]}, "conductivity_mass_in_electron_masses": {"300 K": [0.59, 0.61, 0.63, 0.76], "600 K": [0.64, 0.64, 0.66, 0.77], "900 K": [0.68, 0.68, 0.69, 0.79]}, "seebeck_mass_in_electron_masses": {"300 K": [0.8, 0.84, 0.95, 1.1], "600 K": [0.94, 0.95, 0.99, 1.1], "900 K": [1.0, 1.0, 1.0, 1.2]}, "highest_power_factor_over_relaxation_time_1e10_W_per_m_K2_s": {"300 K": 6.2, "600 K": 18, "900 K": 34}, "doping_at_that_power_factor_per_cm3": {"300 K": 1e+20, "600 K": 3e+20, "900 K": 6e+20}, "seebeck_coefficient_at_that_power_factor_microvolt_per_K": {"300 K": 121, "600 K": 123, "900 K": 123}, "gap_of_these_bands_eV": 1.96}, "ground_state": {"method": "r²SCAN+rVV10", "program": "dft", "energy_above_hull_meV_per_atom": 17, "magnetic_order": "none"}, "notes_on_the_results": {"notes": ["The bands are r²SCAN's, corrected by a fit to HSE06's own levels at 35 k-points. Near the edges the fit misses a point that is left out of it by about 1 meV, on average.", "The bands have a gap of 1.96 eV, against a gap of 1.59 eV in r²SCAN with spin–orbit coupling.", "Within 0.3 eV of their top, the valence bands have maxima at Γ (one valley) and at Γ (one valley, 0.04 eV lower)."], "on_the_method": {"known_error": "In our only tests with gaps over 1 eV in r²SCAN, on three oxides and TiCoSb, whose gaps reach 2.2 eV, it fell short of all 14 measured coefficients, typically by a third."}}, "run_times": {"this_property": ["r²SCAN single point, 2 runs (8 atoms): 4 s (36 k-points) and 11 s (147 k-points) on 4 vCPUs.", "r²SCAN single point with band energies, 2 runs (8 atoms, 36 k-points): 6 s (bands at 17 k-points) and 15 s (bands at 39 k-points) on 4 vCPUs (AMD EPYC).", "r²SCAN+SOC single point with band energies, 4 runs (8 atoms, 36 k-points): from 17 s (bands at 20 k-points) to 42 s (bands at 84 k-points) on 16 vCPUs (AMD EPYC), summing to 1.7 min.", "r²SCAN+SOC single point with band energies (8 atoms, 36 k-points, bands at 5 k-points): 26 s on 4 vCPUs (AMD EPYC).", "Gaussian-process model of a hybrid's correction to the bands, 3 runs: 1 s each on 4 vCPUs (AMD EPYC), summing to 3 s.", "HSE06+SOC single point with band energies, 2 runs (8 atoms, 16 k-points, light settings): 4.2 min (bands at 18 k-points) and 7.8 min (bands at 12 k-points) on 16 vCPUs.", "BoltzTraP2, band interpolation and Boltzmann transport (8 atoms, 12 bands, 126 irreducible k-points): 8 s on 4 vCPUs (AMD EPYC).", "BoltzTraP2, band interpolation and search for valleys (8 atoms, 12 bands, 126 irreducible k-points): 5 s on 4 vCPUs (AMD EPYC).", "Together these used 3.7 vCPU-hours."]}}